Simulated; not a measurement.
{"formula": "Cr2AsN", "space_group": "Pmmn", "property": "orbital make-up of the electronic states", "method": {"name": "r²SCAN, with Löwdin's projections of the states", "program": "our DFT code", "known_error": "In our tests on 61 crystals, our DFT code and VASP agreed within 0.05 eV on a centre and 1 point on a share nine times in ten, but another choice of orbitals often changes a share by 10 to 60% of itself, and typically moves a centre by 0.1 eV, or by 0.3 for an early metal's d and 0.7 for a metal's p."}, "notes": ["Our DFT code projects the states on free atoms' orbitals, made orthogonal by Löwdin's method, and our own script averages over energy, so counts and shares are approximate.", "A shell's centre is the mean energy of the middle 80% of its filled states, over all its element's atoms, and its marks are the means around their 10% and 90% points. Its count includes its share of the bonds, so a formally empty shell has one too.", "What a shell has below the lowest energy that is counted, as in the 2s bands of N, O and F, is left out, so its count can be short.", "Energies are from the Fermi level, and states are counted down to −12 eV, or −17 for As 4s. A shell may have gaps between its marks, so its centre is a mean and needn't be a level. Weight in a distant band can pull a mark far out, and the centre too.", "Densities of states are of both spins, and are converged to about 5%, except beside narrow peaks and in dips. Those at the Fermi level are averaged over about 0.1 eV, so beside a steep edge they take in its tail.", "The rest of the states lies in shells that aren't named, such as most elements' outer s, or in no orbital, as between the atoms. Most metals' empty p shells aren't projected on, so their neighbours' counts and shares take in part of that weight.", "The remaining notes are on the crystal's structure and ground state.", "r²SCAN can give a metal moments that are too large, or that the real one lacks, and can choose the wrong order."], "caution": "The crystal's structure or ground state is in some doubt; see the notes after the results.", "values": {"filled_shells": {"Cr 3d": {"electrons_per_atom": 4.7, "centre_eV": -3.11, "lower_mark_eV": -6.0, "upper_mark_eV": -1.3}, "As 4s": {"electrons_per_atom": 1.6, "centre_eV": -12.04, "lower_mark_eV": -13.4, "upper_mark_eV": -8.5}, "As 4p": {"electrons_per_atom": 3.7, "centre_eV": -3.97, "lower_mark_eV": -6.6, "upper_mark_eV": -1.4}, "N 2p": {"electrons_per_atom": 4.2, "centre_eV": -5.19, "lower_mark_eV": -6.8, "upper_mark_eV": -2.1}}, "states_at_the_fermi_level_per_eV_per_atom": 0.15, "mean_states_per_eV_per_atom_in_ranges_from_the_fermi_level": {"−1.5 to 0 eV": 0.35, "−0.3 to 0 eV": 0.074, "0 to 0.3 eV": 0.63, "0 to 1.5 eV": 0.63}, "shares_at_the_fermi_level_percent": {"Cr 3d": 79, "As 4p": 9, "N 2p": 5, "As 4s": 1, "the rest": 6}, "states_at_the_fermi_level_per_eV_per_atom_of_its_element": {"Cr 3d": 0.24, "As 4s": 0.005, "As 4p": 0.057, "N 2p": 0.032}}, "structure": {"origin_choice": 2, "cell": {"a": 3.206, "b": 5.307, "c": 5.798}, "sites": [["Cr", "4e", 0.25, 0.0134, 0.1903], ["As", "2a", 0.25, 0.25, 0.5804], ["N", "2b", 0.25, 0.75, 0.9317]], "relaxed_in": "r²SCAN", "starting_structure": "a calculated one from the Open Quantum Materials Database"}, "ground_state": {"method": "r²SCAN", "program": "our DFT code", "energy_above_hull_meV_per_atom": 188, "magnetic_order": "antiferromagnetic"}, "notes_on_the_results": {"notes": ["Within 1.5 eV of the Fermi level the density of states, per eV and atom and averaged over about 0.1 eV, is highest (0.92) at the lower end of that range. Within 1.5 eV of the Fermi level it is lowest (0.069) at −0.15 eV.", "The remaining notes are on the crystal's structure and ground state.", "The ground state's bands, in r²SCAN, touch or overlap only slightly, and that functional can close a real gap."]}, "run_times": {"this_property": ["Our DFT code, r²SCAN single point with density of states (16 atoms, 231 k-points, 1,560-point k-mesh for the density of states, spin-polarised): 46 s on 16 vCPUs (AMD EPYC)."]}}